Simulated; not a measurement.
{"series": "On fluorinated bixbyite Y₂O₃(111), with 3.1 F per nm², one Y atom takes one CH₃ after another", "what_changes": "their number", "about": "These values are gathered from the members' own records, and the series may have further members that aren't given here. A pair of members is compared in the methods that have both. The methods disagree on it if two put it in opposite orders, each by more than any stated margin, and it's otherwise too close to tell if one is within that margin. Signs are counted likewise. A percentage is null where the mean size is within the margin. Agreement between methods doesn't show that they're right.", "quantities": [{"quantity": "the energy to take up the last ligand from its acid, in eV", "methods_and_checks": ["A model of a step in thermal atomic layer etching. Materials and reagents are varied systematically, so this pair needn't be a known or workable etch. Each value is the energy of its equation's right side less the left, so a large positive one is a very unfavourable step. What isn't in square brackets is a gas. Each gas is the one written molecule, though some would condense or form dimers, as those of Al and Ga do strongly. Plane-wave PAW DFT, with no zero-point terms. Learned potentials proposed the structures, r²SCAN+rVV10 converged them, and any other method is a single point on those. RPBE has no dispersion term, so can put a state that dispersion binds, as it does a large adsorbed molecule, far too high. This sort missed our check against the temperatures at which chlorosilanes and TiCl₄ begin to etch fluoride powders, which tests only an order. Over 17 cases, the energy of an atom's whole removal from one flat face in r²SCAN+rVV10 put 28 of 38 like pairs (74%) in the measured order, where the mark was 75% and chance gives 50%. Those cases rest on seven slabs, and no other ligand or sort of surface was tested. With two or more ligands on the atom, one search alone can miss a far lower form. "], "members": [{"member": "1", "note": "[surface] + CH₄ → [Y with 1 CH₃] + HF.", "r²SCAN+rVV10": 3.06, "HSE06-D3(BJ)": 2.88, "rev-vdW-DF2": 2.98, "RPBE": 3.09, "ωB97M-V": 2.98}, {"member": "2", "note": "[Y with 1 CH₃] + CH₄ → [Y with 2 CH₃] + HF.", "r²SCAN+rVV10": 3.09, "HSE06-D3(BJ)": 2.9, "rev-vdW-DF2": 3.0, "RPBE": 3.13, "ωB97M-V": 3.01}, {"member": "3", "note": "[Y with 2 CH₃] + CH₄ → [Y with 3 CH₃] + HF. By a learned potential, the surface with 3 CH₃ on its Y atom and 3 F fewer is metastable by about 0.2 eV.", "r²SCAN+rVV10": 3.14, "HSE06-D3(BJ)": 2.94, "rev-vdW-DF2": 3.05, "RPBE": 3.2, "ωB97M-V": 3.05}], "agreement": {"margin": 0.03, "all methods but RPBE": {"on_each_member's_sign": {"agree": 3, "disagree": 0}, "on_each_pair's_order": {"agree": 2, "disagree": 0, "too_close_to_tell": 1}}, "all methods": {"on_each_member's_sign": {"agree": 3, "disagree": 0}, "on_each_pair's_order": {"agree": 2, "disagree": 0, "too_close_to_tell": 1}}, "HSE06-D3(BJ) against r²SCAN+rVV10": {"on_each_member's_sign": {"agree": 3, "disagree": 0}, "on_each_pair's_order": {"agree": 2, "disagree": 0, "too_close_to_tell": 1}, "mean_difference": -0.19, "mean_absolute_difference_as_percent_of_the_mean_size": 6.1, "mean_absolute_difference_in_changes_between_members_as_percent_of_their_mean_size": 25.0}, "rev-vdW-DF2 against r²SCAN+rVV10": {"on_each_member's_sign": {"agree": 3, "disagree": 0}, "on_each_pair's_order": {"agree": 2, "disagree": 0, "too_close_to_tell": 1}, "mean_difference": -0.0867, "mean_absolute_difference_as_percent_of_the_mean_size": 2.8, "mean_absolute_difference_in_changes_between_members_as_percent_of_their_mean_size": 12.5}, "ωB97M-V against r²SCAN+rVV10": {"on_each_member's_sign": {"agree": 3, "disagree": 0}, "on_each_pair's_order": {"agree": 2, "disagree": 0, "too_close_to_tell": 1}, "mean_difference": -0.0833, "mean_absolute_difference_as_percent_of_the_mean_size": 2.7, "mean_absolute_difference_in_changes_between_members_as_percent_of_their_mean_size": 12.5}, "RPBE against r²SCAN+rVV10": {"on_each_member's_sign": {"agree": 3, "disagree": 0}, "on_each_pair's_order": {"agree": 2, "disagree": 0, "too_close_to_tell": 1}, "mean_difference": 0.0433, "mean_absolute_difference_as_percent_of_the_mean_size": 1.4, "mean_absolute_difference_in_changes_between_members_as_percent_of_their_mean_size": 37.5}}}, {"quantity": "the energy for the atom to leave with its ligands, in eV", "methods_and_checks": ["A model of a step in thermal atomic layer etching. Materials and reagents are varied systematically, so this pair needn't be a known or workable etch. Each value is the energy of its equation's right side less the left, so a large positive one is a very unfavourable step. What isn't in square brackets is a gas. Each gas is the one written molecule, though some would condense or form dimers, as those of Al and Ga do strongly. Plane-wave PAW DFT, with no zero-point terms. Learned potentials proposed the structures, r²SCAN+rVV10 converged them, and any other method is a single point on those. RPBE has no dispersion term, so can put a state that dispersion binds, as it does a large adsorbed molecule, far too high. This sort missed our check against the temperatures at which chlorosilanes and TiCl₄ begin to etch fluoride powders, which tests only an order. Over 17 cases, the energy of an atom's whole removal from one flat face in r²SCAN+rVV10 put 28 of 38 like pairs (74%) in the measured order, where the mark was 75% and chance gives 50%. Those cases rest on seven slabs, and no other ligand or sort of surface was tested. With two or more ligands on the atom, one search alone can miss a far lower form. "], "members": [{"member": "1", "note": "[Y with 1 CH₃] → [vacancy] + YF₂(CH₃).", "r²SCAN+rVV10": 8.24, "HSE06-D3(BJ)": 8.05, "rev-vdW-DF2": 7.36, "RPBE": 5.39, "ωB97M-V": 8.56}, {"member": "2", "note": "[Y with 2 CH₃] → [vacancy] + YF(CH₃)₂.", "r²SCAN+rVV10": 7.92, "HSE06-D3(BJ)": 7.8, "rev-vdW-DF2": 7.06, "RPBE": 4.95, "ωB97M-V": 8.28}, {"member": "3", "note": "[Y with 3 CH₃] → [vacancy] + Y(CH₃)₃. By a learned potential, the surface with 3 CH₃ on its Y atom and 3 F fewer is metastable by about 0.2 eV.", "r²SCAN+rVV10": 7.58, "HSE06-D3(BJ)": 7.54, "rev-vdW-DF2": 6.75, "RPBE": 4.48, "ωB97M-V": 8.01}], "agreement": {"margin": 0.03, "all methods but RPBE": {"on_each_member's_sign": {"agree": 3, "disagree": 0}, "on_each_pair's_order": {"agree": 3, "disagree": 0}}, "all methods": {"on_each_member's_sign": {"agree": 3, "disagree": 0}, "on_each_pair's_order": {"agree": 3, "disagree": 0}}, "HSE06-D3(BJ) against r²SCAN+rVV10": {"on_each_member's_sign": {"agree": 3, "disagree": 0}, "on_each_pair's_order": {"agree": 3, "disagree": 0}, "mean_difference": -0.117, "mean_absolute_difference_as_percent_of_the_mean_size": 1.5, "mean_absolute_difference_in_changes_between_members_as_percent_of_their_mean_size": 22.7}, "rev-vdW-DF2 against r²SCAN+rVV10": {"on_each_member's_sign": {"agree": 3, "disagree": 0}, "on_each_pair's_order": {"agree": 3, "disagree": 0}, "mean_difference": -0.857, "mean_absolute_difference_as_percent_of_the_mean_size": 10.8, "mean_absolute_difference_in_changes_between_members_as_percent_of_their_mean_size": 7.6}, "ωB97M-V against r²SCAN+rVV10": {"on_each_member's_sign": {"agree": 3, "disagree": 0}, "on_each_pair's_order": {"agree": 3, "disagree": 0}, "mean_difference": 0.37, "mean_absolute_difference_as_percent_of_the_mean_size": 4.7, "mean_absolute_difference_in_changes_between_members_as_percent_of_their_mean_size": 16.7}, "RPBE against r²SCAN+rVV10": {"on_each_member's_sign": {"agree": 3, "disagree": 0}, "on_each_pair's_order": {"agree": 3, "disagree": 0}, "mean_difference": -2.97, "mean_absolute_difference_as_percent_of_the_mean_size": 37.6, "mean_absolute_difference_in_changes_between_members_as_percent_of_their_mean_size": 37.9}}}, {"quantity": "the energy of the whole removal from this site, in eV", "methods_and_checks": ["A model of a step in thermal atomic layer etching. Materials and reagents are varied systematically, so this pair needn't be a known or workable etch. Each value is the energy of its equation's right side less the left, so a large positive one is a very unfavourable step. What isn't in square brackets is a gas. Each gas is the one written molecule, though some would condense or form dimers, as those of Al and Ga do strongly. Plane-wave PAW DFT, with no zero-point terms. Learned potentials proposed the structures, r²SCAN+rVV10 converged them, and any other method is a single point on those. RPBE has no dispersion term, so can put a state that dispersion binds, as it does a large adsorbed molecule, far too high. This sort missed our check against the temperatures at which chlorosilanes and TiCl₄ begin to etch fluoride powders, which tests only an order. Over 17 cases, the energy of an atom's whole removal from one flat face in r²SCAN+rVV10 put 28 of 38 like pairs (74%) in the measured order, where the mark was 75% and chance gives 50%. Those cases rest on seven slabs, and no other ligand or sort of surface was tested. With two or more ligands on the atom, one search alone can miss a far lower form. "], "members": [{"member": "1", "note": "[surface] + CH₄ → [vacancy] + YF₂(CH₃) + HF.", "r²SCAN+rVV10": 11.3, "HSE06-D3(BJ)": 10.93, "rev-vdW-DF2": 10.34, "RPBE": 8.49, "ωB97M-V": 11.54}, {"member": "2", "note": "[surface] + 2 CH₄ → [vacancy] + YF(CH₃)₂ + 2 HF.", "r²SCAN+rVV10": 14.06, "HSE06-D3(BJ)": 13.58, "rev-vdW-DF2": 13.04, "RPBE": 11.17, "ωB97M-V": 14.26}, {"member": "3", "note": "[surface] + 3 CH₄ → [vacancy] + Y(CH₃)₃ + 3 HF.", "r²SCAN+rVV10": 16.87, "HSE06-D3(BJ)": 16.28, "rev-vdW-DF2": 15.79, "RPBE": 13.9, "ωB97M-V": 17.04}], "agreement": {"margin": 0.03, "all methods but RPBE": {"on_each_member's_sign": {"agree": 3, "disagree": 0}, "on_each_pair's_order": {"agree": 3, "disagree": 0}}, "all methods": {"on_each_member's_sign": {"agree": 3, "disagree": 0}, "on_each_pair's_order": {"agree": 3, "disagree": 0}}, "HSE06-D3(BJ) against r²SCAN+rVV10": {"on_each_member's_sign": {"agree": 3, "disagree": 0}, "on_each_pair's_order": {"agree": 3, "disagree": 0}, "mean_difference": -0.48, "mean_absolute_difference_as_percent_of_the_mean_size": 3.4, "mean_absolute_difference_in_changes_between_members_as_percent_of_their_mean_size": 3.9}, "rev-vdW-DF2 against r²SCAN+rVV10": {"on_each_member's_sign": {"agree": 3, "disagree": 0}, "on_each_pair's_order": {"agree": 3, "disagree": 0}, "mean_difference": -1.02, "mean_absolute_difference_as_percent_of_the_mean_size": 7.2, "mean_absolute_difference_in_changes_between_members_as_percent_of_their_mean_size": 2.2}, "ωB97M-V against r²SCAN+rVV10": {"on_each_member's_sign": {"agree": 3, "disagree": 0}, "on_each_pair's_order": {"agree": 3, "disagree": 0}, "mean_difference": 0.203, "mean_absolute_difference_as_percent_of_the_mean_size": 1.4, "mean_absolute_difference_in_changes_between_members_as_percent_of_their_mean_size": 1.3}, "RPBE against r²SCAN+rVV10": {"on_each_member's_sign": {"agree": 3, "disagree": 0}, "on_each_pair's_order": {"agree": 3, "disagree": 0}, "mean_difference": -2.89, "mean_absolute_difference_as_percent_of_the_mean_size": 20.5, "mean_absolute_difference_in_changes_between_members_as_percent_of_their_mean_size": 2.9}}}, {"quantity": "the energy to take up the last ligand from another reagent, in eV", "methods_and_checks": ["A model of a step in thermal atomic layer etching. Materials and reagents are varied systematically, so this pair needn't be a known or workable etch. Each value is the energy of its equation's right side less the left, so a large positive one is a very unfavourable step. What isn't in square brackets is a gas. Each gas is the one written molecule, though some would condense or form dimers, as those of Al and Ga do strongly. Plane-wave PAW DFT, with no zero-point terms. Learned potentials proposed the structures, r²SCAN+rVV10 converged them, and any other method is a single point on those. RPBE has no dispersion term, so can put a state that dispersion binds, as it does a large adsorbed molecule, far too high. This sort missed our check against the temperatures at which chlorosilanes and TiCl₄ begin to etch fluoride powders, which tests only an order. Over 17 cases, the energy of an atom's whole removal from one flat face in r²SCAN+rVV10 put 28 of 38 like pairs (74%) in the measured order, where the mark was 75% and chance gives 50%. Those cases rest on seven slabs, and no other ligand or sort of surface was tested. With two or more ligands on the atom, one search alone can miss a far lower form. "], "members": [{"member": "1", "note": "[surface] + Al(CH₃)₃ → [Y with 1 CH₃] + AlF(CH₃)₂.", "r²SCAN+rVV10": 0.89, "HSE06-D3(BJ)": 0.85, "rev-vdW-DF2": 0.88, "RPBE": 1.03, "ωB97M-V": 0.86}, {"member": "2", "note": "[Y with 1 CH₃] + Al(CH₃)₃ → [Y with 2 CH₃] + AlF(CH₃)₂.", "r²SCAN+rVV10": 0.92, "HSE06-D3(BJ)": 0.87, "rev-vdW-DF2": 0.9, "RPBE": 1.07, "ωB97M-V": 0.89}, {"member": "3", "note": "[Y with 2 CH₃] + Al(CH₃)₃ → [Y with 3 CH₃] + AlF(CH₃)₂. By a learned potential, the surface with 3 CH₃ on its Y atom and 3 F fewer is metastable by about 0.2 eV.", "r²SCAN+rVV10": 0.97, "HSE06-D3(BJ)": 0.91, "rev-vdW-DF2": 0.95, "RPBE": 1.14, "ωB97M-V": 0.93}], "agreement": {"margin": 0.03, "all methods but RPBE": {"on_each_member's_sign": {"agree": 3, "disagree": 0}, "on_each_pair's_order": {"agree": 2, "disagree": 0, "too_close_to_tell": 1}}, "all methods": {"on_each_member's_sign": {"agree": 3, "disagree": 0}, "on_each_pair's_order": {"agree": 2, "disagree": 0, "too_close_to_tell": 1}}, "HSE06-D3(BJ) against r²SCAN+rVV10": {"on_each_member's_sign": {"agree": 3, "disagree": 0}, "on_each_pair's_order": {"agree": 2, "disagree": 0, "too_close_to_tell": 1}, "mean_difference": -0.05, "mean_absolute_difference_as_percent_of_the_mean_size": 5.4, "mean_absolute_difference_in_changes_between_members_as_percent_of_their_mean_size": 25.0}, "rev-vdW-DF2 against r²SCAN+rVV10": {"on_each_member's_sign": {"agree": 3, "disagree": 0}, "on_each_pair's_order": {"agree": 2, "disagree": 0, "too_close_to_tell": 1}, "mean_difference": -0.0167, "mean_absolute_difference_as_percent_of_the_mean_size": 1.8, "mean_absolute_difference_in_changes_between_members_as_percent_of_their_mean_size": 12.5}, "ωB97M-V against r²SCAN+rVV10": {"on_each_member's_sign": {"agree": 3, "disagree": 0}, "on_each_pair's_order": {"agree": 2, "disagree": 0, "too_close_to_tell": 1}, "mean_difference": -0.0333, "mean_absolute_difference_as_percent_of_the_mean_size": 3.6, "mean_absolute_difference_in_changes_between_members_as_percent_of_their_mean_size": 12.5}, "RPBE against r²SCAN+rVV10": {"on_each_member's_sign": {"agree": 3, "disagree": 0}, "on_each_pair's_order": {"agree": 2, "disagree": 0, "too_close_to_tell": 1}, "mean_difference": 0.153, "mean_absolute_difference_as_percent_of_the_mean_size": 16.5, "mean_absolute_difference_in_changes_between_members_as_percent_of_their_mean_size": 37.5}}}, {"quantity": "the energy of the whole removal from this site by that reagent, in eV", "methods_and_checks": ["A model of a step in thermal atomic layer etching. Materials and reagents are varied systematically, so this pair needn't be a known or workable etch. Each value is the energy of its equation's right side less the left, so a large positive one is a very unfavourable step. What isn't in square brackets is a gas. Each gas is the one written molecule, though some would condense or form dimers, as those of Al and Ga do strongly. Plane-wave PAW DFT, with no zero-point terms. Learned potentials proposed the structures, r²SCAN+rVV10 converged them, and any other method is a single point on those. RPBE has no dispersion term, so can put a state that dispersion binds, as it does a large adsorbed molecule, far too high. This sort missed our check against the temperatures at which chlorosilanes and TiCl₄ begin to etch fluoride powders, which tests only an order. Over 17 cases, the energy of an atom's whole removal from one flat face in r²SCAN+rVV10 put 28 of 38 like pairs (74%) in the measured order, where the mark was 75% and chance gives 50%. Those cases rest on seven slabs, and no other ligand or sort of surface was tested. With two or more ligands on the atom, one search alone can miss a far lower form. "], "members": [{"member": "1", "note": "[surface] + Al(CH₃)₃ → [vacancy] + YF₂(CH₃) + AlF(CH₃)₂.", "r²SCAN+rVV10": 9.13, "HSE06-D3(BJ)": 8.89, "rev-vdW-DF2": 8.24, "RPBE": 6.43, "ωB97M-V": 9.42}, {"member": "2", "note": "[surface] + 2 Al(CH₃)₃ → [vacancy] + YF(CH₃)₂ + 2 AlF(CH₃)₂.", "r²SCAN+rVV10": 9.72, "HSE06-D3(BJ)": 9.51, "rev-vdW-DF2": 8.84, "RPBE": 7.05, "ωB97M-V": 10.03}, {"member": "3", "note": "[surface] + 3 Al(CH₃)₃ → [vacancy] + Y(CH₃)₃ + 3 AlF(CH₃)₂.", "r²SCAN+rVV10": 10.35, "HSE06-D3(BJ)": 10.16, "rev-vdW-DF2": 9.48, "RPBE": 7.72, "ωB97M-V": 10.69}], "agreement": {"margin": 0.03, "all methods but RPBE": {"on_each_member's_sign": {"agree": 3, "disagree": 0}, "on_each_pair's_order": {"agree": 3, "disagree": 0}}, "all methods": {"on_each_member's_sign": {"agree": 3, "disagree": 0}, "on_each_pair's_order": {"agree": 3, "disagree": 0}}, "HSE06-D3(BJ) against r²SCAN+rVV10": {"on_each_member's_sign": {"agree": 3, "disagree": 0}, "on_each_pair's_order": {"agree": 3, "disagree": 0}, "mean_difference": -0.213, "mean_absolute_difference_as_percent_of_the_mean_size": 2.2, "mean_absolute_difference_in_changes_between_members_as_percent_of_their_mean_size": 4.1}, "rev-vdW-DF2 against r²SCAN+rVV10": {"on_each_member's_sign": {"agree": 3, "disagree": 0}, "on_each_pair's_order": {"agree": 3, "disagree": 0}, "mean_difference": -0.88, "mean_absolute_difference_as_percent_of_the_mean_size": 9.0, "mean_absolute_difference_in_changes_between_members_as_percent_of_their_mean_size": 1.6}, "ωB97M-V against r²SCAN+rVV10": {"on_each_member's_sign": {"agree": 3, "disagree": 0}, "on_each_pair's_order": {"agree": 3, "disagree": 0}, "mean_difference": 0.313, "mean_absolute_difference_as_percent_of_the_mean_size": 3.2, "mean_absolute_difference_in_changes_between_members_as_percent_of_their_mean_size": 4.1}, "RPBE against r²SCAN+rVV10": {"on_each_member's_sign": {"agree": 3, "disagree": 0}, "on_each_pair's_order": {"agree": 3, "disagree": 0}, "mean_difference": -2.67, "mean_absolute_difference_as_percent_of_the_mean_size": 27.4, "mean_absolute_difference_in_changes_between_members_as_percent_of_their_mean_size": 5.7}}}]}